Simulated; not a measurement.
{"formula": "Ba3Nb2O8", "space_group": "R-3m", "property": "core-level shift in X-ray photoemission", "of": {"line": "O 1s", "reference": "IrO₂, in space group 136"}, "method": {"name": "r²SCAN without spin–orbit coupling, with a core electron taken out of one atom in a supercell of 52 atoms, and the valence electrons relaxed (ΔSCF). Our own script subtracts the reference crystal's result", "program": "VASP 6.6.1, with our DFT code and pydefect 0.10.1 for a charged supercell's images", "known_error": "In our tests on 16 lines of oxides with a gap, 11 shifts were 0.4 to 1.5 eV above the measured ones, by 1.1 on average, and the others, which were Ti's and those of the narrow-gap Bi₂O₂Se, were up to 0.8 below them."}, "notes": ["The hole leaves the supercell charged. The screening part includes a correction of +0.60 eV for its periodic images, with the electrons' permittivity of 3.5 to 3.6 that our DFT code gives in r²SCAN.", "Counted from the valence band's top, as the known error's measurements of such crystals are too, a shift tells as much of that top as of the atom's charge. Counted from the Fermi level, as most spectra are, the line would lie higher by up to that top's real distance from the conduction band. The top is r²SCAN's, whose error differs between kinds of state, so a small shift between two crystals with unlike tops may be the functional's.", "The sites of O are numbered as the structure lists them, and a value without a site is the mean over its atoms.", "A positive shift is a higher binding energy than the reference's. The initial-state part is from the level's depth in the ground state, and the screening part is positive where the hole is screened less well than in the reference. Satellites, vibrations and surfaces are left out.", "The level's depth is from the crystal's own cell, and the screening part from two runs of the supercell with the same settings, with the hole and without. There the hole's atom is a species of its own, and the others may have softer PAW files.", "The reference was calculated at its measured structure.", "The remaining notes are on the crystal's structure and ground state.", "In a wide-gap oxide of Ti, V, Nb, Ta, Mo or W, the gap in r²SCAN is typically 0 to 15% below the measured edge of absorption, by our tests."], "values": {"binding_energy_from_the_valence_band_top_eV": 527.46, "binding_energy_shift_eV": -2.54, "initial_state_part_eV": -4.02, "screening_part_eV": 1.48, "binding_energy_from_the_valence_band_top_by_site_eV": {"O1": 527.38, "O2": 527.49}, "binding_energy_shift_by_site_eV": {"O1": -2.62, "O2": -2.51}, "initial_state_part_by_site_eV": {"O1": -4.04, "O2": -4.01}, "screening_part_by_site_eV": {"O1": 1.43, "O2": 1.49}, "counted_from": "the valence band's top", "reference_counted_from": "the Fermi level"}, "structure": {"cell": {"a": 6.062, "c": 21.362}, "sites": [["Ba", "3a", 0, 0, 0], ["Ba", "6c", 0, 0, 0.1993], ["Nb", "6c", 0, 0, 0.4056], ["O", "6c", 0, 0, 0.3196], ["O", "18h", 0.1663, 0.8337, 0.5655]], "relaxed_in": "r²SCAN", "starting_structure": "a measured one from the Crystallography Open Database"}, "ground_state": {"method": "r²SCAN", "program": "our DFT code", "energy_above_hull_meV_per_atom": 24, "magnetic_order": "none"}, "run_times": {"this_property": ["Our DFT code, r²SCAN DFPT permittivity and Born charges with their ground state (13 atoms, 50 k-points): 22 s on 16 vCPUs (AMD EPYC).", "pydefect, image-charge correction: 1 s on 4 vCPUs (Intel Xeon).", "Its runs, timed or not, include those on its reference."]}}